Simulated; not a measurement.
{"formula": "La4FeSb2Se10", "space_group": "Pbcm", "property": "orbital make-up of the electronic states", "method": {"name": "r²SCAN+rVV10, with Löwdin's projections of the states", "program": "our DFT code", "known_error": "In our tests on 61 crystals, our DFT code and VASP agreed within 0.05 eV on a centre and 1 point on a share nine times in ten, but another choice of orbitals often changes a share by 10 to 60% of itself, and typically moves a centre by 0.1 eV, or by 0.3 for an early metal's d and 0.7 for a metal's p."}, "notes": ["Our DFT code projects the states on free atoms' orbitals, made orthogonal by Löwdin's method, and our own script averages over energy, so counts and shares are approximate.", "A shell's centre is the mean energy of the middle 80% of its filled states, over all its element's atoms, and its marks are the means around their 10% and 90% points. Its count includes its share of the bonds, so a formally empty shell has one too.", "Energies are from the valence-band top, and states are counted down to −12 eV, or −17 for La 5d, Sb 5s, Sb 5p and Se 4p. A shell may have gaps between its marks, so its centre is a mean and needn't be a level. Weight in a distant band can pull a mark far out, and the centre too.", "The shares of the highest filled and the lowest empty state are means over any states that are degenerate with them. Those within 0.3 eV can differ, since a flatter band nearby can outweigh that state.", "The rest of the states lies in shells that aren't named, such as most elements' outer s, or in no orbital, as between the atoms. Most metals' empty p shells aren't projected on, so their neighbours' counts and shares take in part of that weight.", "The d shell of La is wide enough to take in part of the neighbours' states, so its weight in the filled states can be too high.", "The f shell of La is empty in the free atom, so its count is mixed in from other states, and its weight in the filled states depends much on the projection.", "r²SCAN puts the empty f levels of La too low, so their share of the lowest empty states can be too high.", "These states are calculated without spin–orbit coupling, which would split Sb 5p and Se 4p.", "The remaining notes are on the crystal's structure and ground state.", "Without a U, the gap in r²SCAN+rVV10 of a compound with moments on an open d shell can be several times too narrow.", "r²SCAN+rVV10 can choose the wrong magnetic order, or give one to a crystal that really has none."], "caution": "The crystal's structure or ground state is in some doubt; see the notes after the results.", "values": {"filled_shells": {"La 5d": {"electrons_per_atom": 1.8, "centre_eV": null, "lower_mark_eV": null, "upper_mark_eV": -1.7}, "La 4f": {"electrons_per_atom": 0.2, "centre_eV": -2.21, "lower_mark_eV": -4.1, "upper_mark_eV": -1.1}, "Fe 3d": {"electrons_per_atom": 6.4, "centre_eV": -3.45, "lower_mark_eV": -5.0, "upper_mark_eV": -0.7}, "Sb 5s": {"electrons_per_atom": 1.8, "centre_eV": -9.4, "lower_mark_eV": -14.2, "upper_mark_eV": -2.8}, "Sb 5p": {"electrons_per_atom": 2.5, "centre_eV": null, "lower_mark_eV": null, "upper_mark_eV": -2.2}, "Se 4p": {"electrons_per_atom": 4.6, "centre_eV": -3.15, "lower_mark_eV": -5.2, "upper_mark_eV": -1.5}}, "shares_within_0.3_eV_of_the_valence_band_top_percent": {"Fe 3d": 69, "Se 4p": 18, "La 5d": 6, "La 4f": 3, "Sb 5p": 1, "the rest": 3}, "shares_within_0.3_eV_of_the_conduction_band_bottom_percent": {"Fe 3d": 62, "La 5d": 12, "Se 4p": 12, "La 4f": 5, "Sb 5p": 4, "the rest": 5}, "shares_of_the_highest_filled_state_percent": {"Fe 3d": 73, "Se 4p": 19, "La 5d": 3, "La 4f": 3, "the rest": 2}, "shares_of_the_lowest_empty_state_percent": {"Fe 3d": 50, "La 5d": 23, "Se 4p": 9, "Sb 5p": 7, "La 4f": 3, "Sb 5s": 1, "the rest": 6}}, "structure": {"cell": {"a": 15.621, "b": 7.931, "c": 13.853}, "sites": [["La", "4c", 0.1245, 0.25, 0], ["La", "4c", 0.6253, 0.25, 0], ["La", "4d", 0.1891, 0.6245, 0.25], ["La", "4d", 0.4348, 0.3699, 0.25], ["Fe", "4c", 0.3777, 0.25, 0], ["Sb", "4d", 0.0343, 0.9519, 0.25], ["Sb", "4d", 0.2841, 0.048, 0.25], ["Se", "4d", 0.1258, 0.2404, 0.25], ["Se", "4d", 0.3745, 0.7575, 0.25], ["Se", "8e", 0.045, 0.5806, 0.1016], ["Se", "8e", 0.2065, 0.5874, 0.602], ["Se", "8e", 0.2895, 0.077, 0.6023], ["Se", "8e", 0.4642, 0.0814, 0.1055]], "relaxed_in": "r²SCAN+rVV10", "starting_structure": "a measured one from the Crystallography Open Database"}, "ground_state": {"method": "r²SCAN+rVV10", "program": "our DFT code", "energy_above_hull_meV_per_atom": 5, "magnetic_order": "antiferromagnetic"}, "notes_on_the_results": {"notes": ["Part of La 5d lies far down, among the s bands, which pull its lower mark down to −12.1 eV, and can pull its centre too, which comes out at −4.07 eV, so neither is given as a value.", "Part of Sb 5p lies far down, among the s bands, which pull its lower mark down to −11.5 eV, and can pull its centre too, which comes out at −4.90 eV, so neither is given as a value.", "The remaining notes are on the crystal's structure and ground state.", "The ground state's band edges weren't searched for again with spin–orbit coupling, so its gap with that may be too wide."]}, "run_times": {"this_property": ["Our DFT code, r²SCAN+rVV10 single point with density of states (68 atoms, 36 k-points, 112-point k-mesh for the density of states, spin-polarised): 1.8 h on 16 vCPUs (AMD EPYC)."]}}